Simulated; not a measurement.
{"material": "amorphous SiO₂/largely crystalline HfO₂ with an oxide layer of 50% Ac and 50% Ge", "family": "dipole layers between amorphous silica and largely crystalline hafnia", "design": {"dopant": "Ge", "codopant": "Ac", "share": 50}, "added_cations_1e14_per_cm2": {"Ac": 3.63, "Ge": 3.63}, "method": "Learned potentials made this structure. NEP89 quenched the two films, and PET-MAD relaxed them, and then, with every mass set to 25 u, melted the middle of the stack at 5000 K, held it at 3200 K for 4.5 ps, cooled it to 1400 K in 9 ps and then to 100 K, and relaxed it. r²SCAN at 500 eV (PAW, Γ point, dipole correction) then relaxed it for up to 12 steps, towards 0.12 eV/Å. Atoms tagged 0 stayed where the potentials put them, and those tagged 2 moved as one body. The undoped stacks' and crystalline oxides' values were calculated beforehand in the DFT code, with the same PAW files. A threshold shift is the vacuum step of a blank, which is the same stack with a layer of HfO₂, less this stack's.", "check_against_measurements": "This method missed its check: for six elements, differences between mean shifts were 0.32 V off, where 0.25 was allowed and predicting no change gives 0.44. That supports a large change's direction, and not its size. The other quantities are unchecked. No measured shift was compared for Ac. No measured shift was compared for Ge.", "limits": "There is no silicon channel, gate metal or fixed charge, and the layer was put at the interface by hand. The potentials have no explicit long-range electrostatics. PET-MAD's energies favour large dipoles more than r²SCAN's do, so it probably exaggerates differences between layers. The slab's free faces can set its gap. The melt's height is fixed by an assumed volume for each oxide, which the added thickness mostly repeats.", "note": "This is one small glass. Its step scatters from glass to glass by 0.6 to 1.2 V, depending on the layer, so only the mean of many is a prediction. A state's shares are as the DFT code divides it among the atoms, and another division would give other shares.", "zero_of_the_shifts": "The blank only adds HfO₂ to HfO₂, which should shift nothing, yet its vacuum step lies 0.26 ± 0.05 V from that of the stack with no layer, for an unknown cause. So the zero of these shifts is unsure by about that much, and those from the blank were mostly more negative than the measured ones.", "threshold_shift_of_all_cells_V": {"mean": -0.442, "standard_error": 0.082, "cells": 124, "mean_from_the_stack_with_no_layer": -0.177}, "r2SCAN": {"vacuum_step_hafnia_less_silica_eV": -1.206, "slab_gap_eV": 4.295, "highest_filled_state_shares": {"Si": 0.01, "O": 0.96, "Hf": 0.02, "Ac": 0.01, "Ge": 0.01}, "lowest_empty_state_shares": {"Si": 0.01, "O": 0.45, "Hf": 0.47, "Ac": 0.02, "Ge": 0.05}, "threshold_shift_V": -0.646, "largest_force_left_eV_per_angstrom": 0.184, "dopants": {"Ac": {"effective_coordination_number": 6.54, "oxygen_bond_angstrom": 2.571, "share_of_its_oxygens_on_Si": 0.5, "share_of_its_oxygens_on_Hf": 0.46}, "Ge": {"effective_coordination_number": 4.19, "oxygen_bond_angstrom": 1.777, "share_of_its_oxygens_on_Si": 0.6, "share_of_its_oxygens_on_Hf": 0.13}}, "Si_O_Si_bridges": 40, "oxygens_on_one_Si": 16, "O_O_bonds": 0}, "structure_from_the_learned_potentials": {"cell_angstrom": [10.5, 10.5, 29.0], "elements": "Si Si Si O O O O O Si O O O O O O O O O Si O Si O O O Si O O O O O Si O Si O O Si Si O Si Si Si O O O Si O O O Si O O Si O Si Si O O O O O O O O Si O O O Si Si O Si Si Hf O O Hf Hf O Hf O O O O O O Hf O Hf O Hf Hf O O Hf Hf O O O O Hf O O Hf O O O O Hf Hf Hf O Hf O O O O O Hf O O O O O Hf O Hf Hf O Hf O O O Hf O Hf O O O O O Hf O O O Ac O O O O O O Ac O Ac O O Ge Ge Ge O O Ac O O O Ge", "tags": "1010001100100101101101001010101101011000111101100110110100011001010110001221222122211212222212121222111211211122111121211121212211112222212111211111111111111111111111", "positions_angstrom": [[5.078, 6.585, 10.776], [5.356, 6.507, 5.642], [5.668, 1.363, 8.959], [4.18, 5.397, 5.48], [1.628, 4.806, 5.409], [1.114, 8.47, 7.576], [4.884, 1.328, 10.324], [6.074, 4.438, 13.446], [8.049, 5.33, 5.853], [6.78, 2.412, 8.306], [8.638, 8.187, 16.28], [6.089, 2.103, 5.789], [2.906, 4.525, 7.705], [2.862, 6.407, 15.636], [0.042, 10.028, 5.777], [6.881, 0.137, 9.402], [4.642, 7.501, 11.975], [6.75, 5.894, 5.048], [2.932, 5.598, 8.941], [6.94, 10.403, 15.672], [1.043, 8.726, 5.983], [6.436, 5.732, 11.088], [2.514, 9.02, 5.424], [9.442, 9.755, 8.11], [0.351, 1.706, 9.32], [4.476, 9.098, 7.328], [2.667, 9.934, 12.05], [7.927, 3.803, 6.362], [1.498, 0.928, 10.162], [8.487, 1.21, 6.558], [0.261, 4.718, 10.21], [8.706, 9.623, 13.838], [0.017, 8.71, 8.733], [0.155, 5.032, 11.792], [3.513, 2.834, 5.768], [5.205, 3.321, 14.214], [8.161, 0.296, 10.402], [0.571, 7.324, 5.323], [4.574, 1.642, 6.141], [4.758, 7.742, 8.162], [7.116, 4.94, 12.292], [9.391, 1.204, 9.879], [8.496, 9.329, 11.125], [3.793, 3.904, 14.601], [0.358, 5.767, 5.762], [0.598, 3.222, 9.741], [0.862, 9.0, 10.085], [5.62, 6.753, 7.224], [9.351, 6.058, 8.288], [1.506, 5.618, 9.696], [9.308, 5.005, 9.502], [4.083, 9.208, 5.747], [4.094, 5.455, 10.091], [2.904, 10.096, 13.78], [9.804, 0.37, 6.981], [9.603, 7.441, 9.055], [4.896, 7.964, 5.022], [0.142, 5.61, 7.383], [4.504, 1.344, 7.746], [8.101, 2.18, 14.29], [10.33, 5.327, 14.547], [0.369, 1.413, 7.685], [4.37, 0.25, 5.323], [2.429, 7.965, 15.845], [9.456, 5.36, 5.027], [0.151, 10.23, 12.238], [3.315, 7.041, 8.328], [1.332, 10.151, 11.134], [9.466, 9.16, 12.48], [8.207, 6.273, 7.174], [3.06, 4.377, 6.081], [7.349, 2.369, 6.77], [3.99, 5.017, 16.448], [9.792, 5.226, 23.921], [6.295, 8.033, 23.977], [7.876, 10.233, 19.837], [1.046, 9.184, 23.546], [9.794, 10.476, 23.923], [8.043, 3.933, 23.55], [4.722, 3.778, 18.177], [1.044, 7.714, 22.155], [1.042, 5.19, 21.963], [2.793, 5.226, 23.917], [8.115, 5.884, 13.175], [7.794, 1.046, 18.316], [2.794, 1.35, 22.447], [8.511, 8.674, 18.89], [8.046, 9.183, 23.55], [6.291, 2.783, 23.978], [6.293, 1.347, 22.452], [1.043, 3.934, 23.545], [8.041, 2.462, 22.164], [6.326, 6.298, 20.012], [2.795, 6.6, 22.447], [8.099, 4.984, 19.694], [4.552, 10.439, 21.965], [2.28, 0.96, 14.302], [2.795, 8.036, 23.972], [4.549, 5.19, 21.965], [4.544, 3.934, 23.548], [8.417, 6.091, 17.948], [2.79, 6.41, 20.346], [1.135, 10.46, 19.849], [8.044, 7.713, 22.161], [6.343, 3.812, 20.147], [2.978, 9.196, 19.732], [8.043, 5.187, 21.967], [2.454, 7.608, 18.598], [9.897, 7.576, 17.92], [2.906, 2.469, 18.434], [4.546, 7.714, 22.159], [9.792, 1.348, 22.45], [0.635, 8.671, 19.169], [9.938, 3.652, 19.462], [0.972, 6.133, 18.343], [3.486, 8.512, 16.997], [8.043, 10.438, 21.968], [6.266, 2.455, 18.705], [6.293, 5.224, 23.924], [9.752, 0.728, 20.176], [2.222, 8.786, 14.483], [9.978, 3.167, 16.42], [1.042, 10.439, 21.963], [9.618, 2.049, 17.942], [9.797, 8.035, 23.973], [4.528, 10.416, 19.891], [4.548, 9.184, 23.548], [1.042, 2.463, 22.156], [0.903, 4.955, 19.912], [2.798, 1.182, 20.329], [6.26, 1.146, 20.362], [9.722, 6.192, 20.337], [6.295, 6.597, 22.451], [4.544, 2.464, 22.158], [9.793, 6.599, 22.449], [6.294, 10.474, 23.926], [2.795, 10.476, 23.916], [5.992, 2.833, 15.682], [2.792, 2.786, 23.971], [2.482, 3.566, 16.869], [4.577, 5.106, 19.833], [1.117, 1.39, 18.332], [9.794, 2.785, 23.975], [4.548, 1.209, 18.311], [1.225, 3.01, 14.677], [4.091, 6.276, 18.203], [1.048, 8.009, 16.723], [5.875, 5.668, 16.207], [7.832, 3.549, 18.041], [2.691, 3.881, 19.812], [4.494, 9.936, 13.845], [5.265, 9.832, 11.689], [6.029, 9.235, 19.441], [6.292, 7.649, 17.632], [10.326, 2.433, 12.817], [5.451, 7.792, 9.621], [6.619, 1.36, 14.805], [8.667, 2.303, 12.583], [8.697, 9.812, 15.611], [10.093, 7.682, 12.6], [7.957, 3.683, 11.762], [8.146, 4.675, 15.804], [7.683, 1.059, 11.787], [5.45, 1.839, 13.525], [9.686, 0.408, 16.485], [9.898, 6.008, 13.031]]}, "structure_after_r2SCAN": {"cell_angstrom": [10.5, 10.5, 29.0], "elements": "Si Si Si O O O O O Si O O O O O O O O O Si O Si O O O Si O O O O O Si O Si O O Si Si O Si Si Si O O O Si O O O Si O O Si O Si Si O O O O O O O O Si O O O Si Si O Si Si Hf O O Hf Hf O Hf O O O O O O Hf O Hf O Hf Hf O O Hf Hf O O O O Hf O O Hf O O O O Hf Hf Hf O Hf O O O O O Hf O O O O O Hf O Hf Hf O Hf O O O Hf O Hf O O O O O Hf O O O Ac O O O O O O Ac O Ac O O Ge Ge Ge O O Ac O O O Ge", "tags": "1010001100100101101101001010101101011000111101100110110100011001010110001221222122211212222212121222111211211122111121211121212211112222212111211111111111111111111111", "positions_angstrom": [[4.915, 6.622, 10.807], [5.356, 6.507, 5.642], [5.667, 1.35, 8.906], [4.18, 5.397, 5.48], [1.628, 4.806, 5.409], [1.114, 8.47, 7.576], [4.86, 1.364, 10.249], [5.862, 4.419, 13.533], [8.049, 5.33, 5.853], [6.78, 2.412, 8.306], [8.192, 8.156, 15.933], [6.089, 2.103, 5.789], [2.906, 4.525, 7.705], [2.422, 6.573, 15.339], [0.042, 10.028, 5.777], [6.783, 0.047, 9.183], [4.464, 7.575, 11.97], [6.75, 5.894, 5.048], [2.859, 5.609, 8.938], [6.358, 10.134, 15.542], [1.043, 8.726, 5.983], [6.232, 5.728, 11.099], [2.514, 9.02, 5.424], [9.442, 9.755, 8.11], [0.238, 1.728, 9.312], [4.476, 9.098, 7.328], [2.604, 10.119, 12.057], [7.927, 3.803, 6.362], [1.336, 0.965, 10.216], [8.487, 1.21, 6.558], [0.191, 4.713, 10.225], [8.348, 9.555, 13.577], [0.017, 8.71, 8.733], [0.051, 4.941, 11.825], [3.513, 2.834, 5.768], [4.756, 3.303, 14.047], [8.059, 0.232, 10.199], [0.571, 7.324, 5.323], [4.574, 1.642, 6.141], [4.758, 7.742, 8.162], [6.824, 4.821, 12.26], [9.24, 1.252, 9.774], [8.516, 9.298, 10.869], [3.395, 4.07, 14.336], [0.358, 5.767, 5.762], [0.527, 3.237, 9.71], [0.894, 9.007, 10.07], [5.62, 6.753, 7.224], [9.351, 6.058, 8.288], [1.423, 5.628, 9.69], [9.246, 5.022, 9.51], [4.083, 9.208, 5.747], [3.952, 5.474, 10.135], [2.717, 10.347, 13.762], [9.804, 0.37, 6.981], [9.613, 7.439, 9.043], [4.896, 7.964, 5.022], [0.142, 5.61, 7.383], [4.504, 1.344, 7.746], [7.301, 1.614, 14.15], [10.055, 5.468, 14.528], [0.369, 1.413, 7.685], [4.37, 0.25, 5.323], [2.012, 8.106, 15.649], [9.456, 5.36, 5.027], [0.046, 10.151, 12.247], [3.315, 7.041, 8.328], [1.232, 10.168, 11.158], [9.289, 9.131, 12.337], [8.207, 6.273, 7.174], [3.06, 4.377, 6.081], [7.349, 2.369, 6.77], [3.444, 5.115, 16.18], [9.12, 5.297, 23.623], [5.623, 8.104, 23.678], [7.215, 10.32, 19.527], [0.374, 9.255, 23.247], [9.122, 10.547, 23.624], [7.371, 4.005, 23.252], [4.072, 3.858, 17.902], [0.372, 7.785, 21.856], [0.37, 5.261, 21.665], [2.121, 5.298, 23.618], [7.93, 5.745, 13.017], [7.138, 1.122, 18.015], [2.122, 1.422, 22.148], [7.87, 8.794, 18.539], [7.374, 9.254, 23.251], [5.619, 2.855, 23.679], [5.621, 1.418, 22.154], [0.371, 4.005, 23.246], [7.369, 2.534, 21.865], [5.672, 6.379, 19.786], [2.123, 6.672, 22.148], [7.453, 5.067, 19.401], [3.88, 10.511, 21.666], [2.111, 1.194, 14.266], [2.123, 8.108, 23.674], [3.877, 5.262, 21.667], [3.872, 4.005, 23.249], [7.815, 6.203, 17.716], [2.119, 6.497, 20.062], [0.483, 10.565, 19.553], [7.372, 7.784, 21.862], [5.696, 3.881, 19.826], [2.309, 9.299, 19.486], [7.371, 5.258, 21.668], [1.846, 7.703, 18.353], [9.302, 7.694, 17.624], [2.264, 2.57, 18.132], [3.874, 7.786, 21.86], [9.12, 1.419, 22.151], [-0.003, 8.779, 18.882], [9.308, 3.746, 19.165], [0.326, 6.243, 18.049], [3.038, 8.633, 16.832], [7.371, 10.509, 21.669], [5.625, 2.538, 18.354], [5.621, 5.295, 23.625], [9.092, 0.81, 19.891], [2.023, 9.006, 14.323], [9.354, 3.147, 16.074], [0.37, 10.511, 21.664], [8.98, 2.084, 17.617], [9.125, 8.107, 23.674], [3.878, 10.506, 19.582], [3.876, 9.255, 23.249], [0.37, 2.534, 21.857], [0.248, 5.049, 19.61], [2.151, 1.281, 20.038], [5.591, 1.245, 20.056], [9.072, 6.272, 20.069], [5.623, 6.669, 22.152], [3.872, 2.536, 21.859], [9.121, 6.67, 22.15], [5.622, 10.545, 23.627], [2.123, 10.548, 23.617], [5.239, 2.53, 15.513], [2.12, 2.858, 23.672], [1.877, 3.705, 16.586], [3.958, 5.187, 19.54], [0.481, 1.494, 18.05], [9.122, 2.857, 23.676], [3.886, 1.286, 18.007], [0.787, 3.185, 14.411], [3.465, 6.361, 17.944], [0.607, 8.149, 16.473], [5.345, 5.689, 16.044], [7.221, 3.633, 17.752], [2.029, 3.974, 19.512], [4.363, 10.21, 13.997], [5.123, 9.907, 11.536], [5.383, 9.325, 19.165], [5.693, 7.818, 17.278], [9.682, 2.296, 12.873], [5.385, 7.804, 9.645], [5.638, 0.987, 14.586], [8.036, 2.08, 12.618], [8.13, 9.835, 15.351], [9.878, 7.634, 12.418], [7.451, 3.472, 11.698], [7.674, 4.844, 15.609], [7.359, 0.859, 11.536], [4.887, 1.98, 13.127], [9.108, 0.358, 16.325], [9.688, 6.002, 12.956]]}, "run_times": ["melt and quench of 2 cells with the learned potential PET-MAD, 64 runs (166 atoms): 2,563 to 6,130 s each on 4 vCPUs (AMD EPYC, Intel Xeon).", "r²SCAN relaxation, 128 runs (166 atoms): 280 to 3,673 s each on 16 vCPUs (AMD EPYC, Intel Xeon).", "HSE06 single point, 4 runs (166 atoms): 729 to 1,142 s each on 16 vCPUs (AMD EPYC)."]}